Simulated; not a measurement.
{"step": "Rh(acac)3* → Rh(CH3C(O)CHC(CH2)O)(acac)2* + H*", "covered_by": "Al*, 18 in the cell, or 11.4 a nm²", "abbreviations": {"acac": "acetylacetonate, C5H7O2"}, "face": "Rh(111)", "about": "Part of a network of reactions for the thermal atomic layer deposition of Rh on itself. The slab was cut from the crystal at rev-vdW-DF2's lattice (a = 3.811 Å), and is 6.6 Å thick, with its lowest 50% of atoms held. In rev-vdW-DF2's tests of this slab with Cl, CO and an adatom, a finer k-mesh than the energies' moved an energy of adsorption by up to 0.01 eV (0.6%), a wider cell (where the site was the same) by 0.04 eV (2.1%), and more held layers by 0.06 eV (3.0%), where the percentages are of those energies' mean size. The clean slab has no moment in rev-vdW-DF2, but r²SCAN+rVV10 has a magnetic state that is 3 meV an atom lower, which isn't used.", "method": "Plane-wave PAW DFT in our DFT code. rev-vdW-DF2 made the structures and vibrations, from starts that learned potentials proposed, and r²SCAN+rVV10, optB88-vdW and RPBE are single points on those structures. optB88-vdW is close kin to rev-vdW-DF2, so their agreement shows little. RPBE has no dispersion, so it binds large fragments too weakly, to the slab and to each other. A star marks what is adsorbed. Energies are electronic, with no zero-point energy unless they say so. PET-MAD ran with D3 dispersion. The slab is Rh100, with its lowest 50 atoms held, in a cell of 1.57 nm² by 30 Å, with a dipole correction. Its k-mesh is 2×2 shifted for structures and 3×3 for energies, which are extrapolated from a Gaussian smearing of 0.2 eV. Each energy had a search for lower electronic states. rev-vdW-DF2's also tested for a magnet, and the other methods have spin only where it found one. In a bond or a structure the slab's atoms are marked (s) and the layer's (l), and z is from the slab's highest atom under the layer alone. Atoms count as bonded within 1.22 times the sum of their covalent radii plus 0.1 Å, and hollows of different stacking aren't told apart. Wavenumbers are with the slab held still, so by the reduced mass the stretch of a bond to one of its atoms is too low, by up to about half where that atom is much the lighter. The layer is held still too, so the stretch of a heavy atom's bond to one of its light atoms can be several times too low. The layer serves as the surface. Its atoms stay near their places in the lowest arrangement found in which all touch the slab, and none of the slab's moves by over about 1.8 Å. Each energy is taken against that layer alone. Whatever the equation names is added to the whole layer. Whether such a layer would form, or last at a process's temperature, isn't tested here. Each reactant and product is at its lowest found, in a cell of its own with the whole layer. But Rh(acac)3* was sought by landing the free molecule, so a lower form may lie behind a barrier. A path may pass through such a form, and the values still count from the given one.", "the_layer_alone_in_rev-vdW-DF2": {"copies_by_their_bonds": {"Al to 3 Rh": 18}, "contacts_of_bonding_length_between_copies": {"Al–Al": 33}}, "search": "The learned potential PET-MAD began 18 scans and 40 guesses with the bonds half made, and refined the lowest. DFT tried 1 of its lowest paths, and a lower one may exist. Moves between sites are taken to be faster than the step.", "known_errors": ["Against 15 barriers of small molecules on Ru, Rh, Ir and NiAl, derived from measurements (three are those of functionals that match molecular beams, one of them RPBE), the mean absolute error was 0.41 eV (46% of the mean size) in rev-vdW-DF2, 0.50 (55%) in r²SCAN+rVV10, 0.35 (39%) in optB88-vdW and 0.16 (18%) in RPBE. On average rev-vdW-DF2 put the 7 from the gas 0.56 eV (77%) too low, the 5 splittings on the surface 0.29 eV (31%) too low and the 3 recombinations 0.28 eV (22%) too high. In rev-vdW-DF2, 29 differences between them of over 0.2 eV (0.87 on average) were 58% off, and 86% had the right sign. So rev-vdW-DF2 missed our pass mark (0.2 eV and 25%, with differences under 50% off and 85% right in sign). RPBE met it. Trends between faces are barely tested. No measured case had a halogen, a precursor or a large ligand, or was on Mo or a silicide.", "In all 26 whole reactions that were checked against tabulated enthalpies (of metal halides, carbonyls and RuO₄), all four methods put the way from the gaseous precursor to the film too far uphill, by a mean 1.6 to 1.9 eV a molecule (47% to 57% of the mean size). Their spread doesn't show this error, and how it's shared among the steps is unknown.", "That check is of clean faces. Among spectators only two values were checked, water's binding among O on Ru and CO's barrier to burning among O on Rh (with 0.44 of a layer, against the measured 0.5), and the mean absolute error was 0.18 eV (20% of the mean size) in rev-vdW-DF2, 0.33 (37%) in r²SCAN+rVV10, 0.18 (21%) in optB88-vdW and 0.27 (30%) in RPBE. These are too few for a pass.", "A lower arrangement may exist. A fragment that is no step's reactant has seldom had such a start.", "Of 161 random states and tops on covered faces, a search twice as long from another seed found one lower by over 0.1 eV for 29 (18%), by 1.12 eV at most, and only a higher one for 25. It found one for 1 of the 2 that had none.", "In 14 random cases with no spin in the narrower cells, VASP's r²SCAN+rVV10 gave the saddles' heights over their two ends within 0.008 eV of this program's on average (1.0% of their mean size), and 0.04 eV at worst."], "outcome": "The top is a saddle that was converged on DFT's forces, with a negative curvature along its mode. DFT relaxations from its two sides gave the structures before and after it. Those could stop at 0.05 eV/Å, so either may be a shelf and no true minimum.", "top_above_the_reactants_eV": {"covered": {"rev-vdW-DF2": 0.83, "r²SCAN+rVV10": 0.88, "optB88-vdW": 0.83, "RPBE": 0.93, "range": "0.10 eV, 12% of their mean size (0.05 eV without RPBE)"}, "clean": {"rev-vdW-DF2": 0.39, "r²SCAN+rVV10": 0.33, "optB88-vdW": 0.5, "RPBE": 0.5}}, "top_above_the_free_molecule_eV": {"covered": {"rev-vdW-DF2": -2.62, "r²SCAN+rVV10": -3.28, "optB88-vdW": -2.91, "RPBE": 0.67, "range": "3.95 eV, 167% of their mean size (0.66 eV without RPBE)", "signs": "differ, but only by RPBE's"}, "clean": {"rev-vdW-DF2": -2.05, "r²SCAN+rVV10": -2.94, "optB88-vdW": -2.02, "RPBE": 2.06}}, "rise_of_the_top_from_the_clean_face_eV": {"rev-vdW-DF2": -0.58, "r²SCAN+rVV10": -0.34, "optB88-vdW": -0.89, "RPBE": -1.39, "range": "1.05 eV, 131% of their mean size (0.55 eV without RPBE)", "signs": "agree"}, "rates": {"about": "By transition-state theory, at kT/h over the highest in free energy of the top and the two sides, with no tunnelling, diffusion or count of equivalent paths. Where two fragments meet, a constant is per site, and is to be multiplied by both coverages. The adsorbate's atoms vibrate harmonically on a rigid slab, with imaginary modes and those under 50 cm⁻¹ raised to that, which understates the entropy of what is loosely bound. They leave out the layer's own vibrations and the entropy of its arrangements. The products apart have no energy here, so no rise to them is counted.", "°C": [200, 300, 400], "forward": {"rev-vdW-DF2_zero_point_change_to_the_top_eV": -0.19, "rev-vdW-DF2_prefactor_over_the_top_at_300_°C_per_s": "1.3e+12", "log10_rate_constant_per_s": {"rev-vdW-DF2": [5.2, 6.4, 7.3], "r²SCAN+rVV10": [4.7, 6.0, 7.0], "optB88-vdW": [5.3, 6.5, 7.4], "RPBE": [4.1, 5.6, 6.6], "range": [1.2, 0.9, 0.8], "range_without_RPBE": [0.6, 0.5, 0.4]}}, "from_the_gas": {"about": "Of an ideal gas that is trapped at every collision, and then either leaves or takes this step, on 15 sites a nm².", "collisions_per_site_and_s_at_10_Pa": [4000.0, 3700.0, 3400.0], "log10_chance_per_collision": {"rev-vdW-DF2": [0.0, 0.0, 0.0], "r²SCAN+rVV10": [0.0, 0.0, 0.0], "optB88-vdW": [0.0, 0.0, 0.0], "RPBE": [-14.8, -13.9, -13.2], "range": [14.8, 13.9, 13.2], "range_without_RPBE": [0.0, 0.0, 0.0]}}}, "in_rev-vdW-DF2": {"apart": {"Rh(acac)3*": "Rh to 1 Al; C to 1 Al (×3); O to 2 Al; O to 1 Al (×2)"}, "along_the_path": {"before": {"eV_against_the_top_on_the_structures_mesh": -0.72, "parting_C39–H41_Å": 1.1, "bonded": "Rh to 1 Al; C to 1 Al (×4); O to 2 Al; O to 1 Al (×2)"}, "top": {"eV_against_the_top_on_the_structures_mesh": 0.0, "parting_C39–H41_Å": 1.59, "bonded": "Rh to 1 Al; C to 1 Al (×4); O to 2 Al; O to 1 Al (×2); H to 1 Al"}, "after": {"eV_against_the_top_on_the_structures_mesh": -0.46, "parting_C39–H41_Å": 2.82, "bonded": "Rh to 1 Al; C to 1 Al (×4); O to 2 Al; O to 1 Al (×2); H to 1 Al"}}, "at_the_top": {"bonds_to_the_slab_Å": {"Rh1–Al(l)": [3.04], "C6–Al(l)": [2.06], "O7–Al(l)": [1.91, 2.15], "C8–Al(l)": [2.25], "C34–Al(l)": [2.08], "O35–Al(l)": [1.84], "C36–Al(l)": [2.12], "H41–Al(l)": [1.78], "O43–Al(l)": [1.87]}, "own_bonds_Å": {"C2–C6": 1.53, "Rh1–O7": 2.07, "C6–O7": 1.51, "C6–C8": 1.52, "C8–C10": 1.44, "C10–C11": 1.5, "Rh1–O15": 2.06, "C10–O15": 1.27, "C16–C20": 1.5, "Rh1–O21": 2.01, "C20–O21": 1.28, "C20–C22": 1.41, "C22–C24": 1.4, "C24–C25": 1.51, "Rh1–O29": 2.02, "C24–O29": 1.28, "C30–C34": 1.53, "Rh1–O35": 2.04, "C34–O35": 1.45, "C34–C36": 1.54, "C36–C38": 1.45, "C38–C39": 1.39, "Rh1–O43": 2.16, "C38–O43": 1.39}, "bader_charge_e": -4.29, "bader_charges_e": {"Rh1": 1.28, "C2": 0.01, "C6": -0.2, "O7": -1.28, "C8": -0.46, "C10": 0.76, "C11": 0.01, "O15": -1.05, "C16": 0.02, "C20": 0.75, "O21": -1.07, "C22": -0.06, "C24": 0.74, "C25": 0.02, "O29": -1.05, "C30": 0.02, "C34": -0.08, "O35": -1.22, "C36": -0.5, "C38": 0.46, "C39": -0.05, "O43": -1.27}, "work_function_eV": {"the_layer_alone": 4.57, "with_it": 3.4}, "wavenumbers_cm-1": "961i 18 45 54 63 70 85 87 92 100 112 120 146 154 165 177 191 198 214 217 228 234 243 253 255 257 264 276 286 303 307 316 320 370 381 416 423 434 449 451 490 500 505 522 528 537 584 591 608 624 630 647 675 680 688 723 744 766 771 784 855 877 897 917 927 935 937 938 981 990 993 1001 1003 1011 1011 1015 1018 1064 1082 1084 1100 1106 1162 1187 1222 1247 1258 1319 1340 1342 1343 1347 1353 1374 1396 1399 1414 1416 1419 1421 1425 1426 1434 1437 1451 1459 1488 1509 1538 2883 2922 2922 2937 2945 2950 2984 2987 2994 2998 3000 3001 3006 3012 3028 3038 3052 3053 3110 3129", "structure_Å": "Rh1 0.00 0.00 4.74; C2 -3.38 -0.03 4.69; H3 -3.50 -1.10 4.46; H4 -4.38 0.40 4.83; H5 -2.83 0.05 5.65; C6 -2.70 0.71 3.54; O7 -1.38 0.04 3.20; C8 -2.40 2.17 3.85; H9 -3.32 2.78 3.85; C10 -1.68 2.42 5.08; C11 -1.83 3.75 5.77; H12 -0.87 4.07 6.19; H13 -2.22 4.51 5.08; H14 -2.55 3.64 6.60; O15 -0.94 1.57 5.68; C16 -1.16 -3.62 6.71; H17 -0.90 -4.30 5.88; H18 -2.25 -3.48 6.67; H19 -0.88 -4.09 7.66; C20 -0.46 -2.30 6.50; O21 -0.91 -1.63 5.51; C22 0.59 -1.91 7.34; H23 0.83 -2.57 8.17; C24 1.37 -0.75 7.21; C25 2.46 -0.47 8.22; H26 2.38 0.57 8.57; H27 3.43 -0.59 7.73; H28 2.41 -1.15 9.08; O29 1.31 0.12 6.28; C30 2.32 2.78 4.85; H31 1.66 3.65 4.70; H32 3.35 3.15 4.91; H33 2.06 2.29 5.80; C34 2.19 1.82 3.67; O35 0.80 1.43 3.53; C36 3.13 0.60 3.81; H37 4.02 0.90 4.38; C38 2.71 -0.74 4.18; C39 3.58 -1.70 4.68; H40 3.17 -2.67 4.95; H41 4.44 -2.20 3.44; H42 4.47 -1.37 5.22; O43 1.48 -1.20 3.72; Al(l) -0.05 1.12 1.92; Al(l) -3.82 0.49 1.82; Al(l) -1.57 -1.31 1.87; Al(l) -1.81 3.29 1.99; Al(l) 2.46 2.77 1.84; Al(l) 3.92 0.24 1.87; Al(l) 5.27 -2.47 1.89; Al(l) 1.44 -1.52 1.88"}}, "notes": ["Rh(acac)3* is taken as it lands from the gas, with no full bond from its Rh to the slab. A form with one may be much lower, and may be the one in which it lands on another face."], "notes_on_the_results": {"doubts": ["Rh(acac)3* moves an atom of the slab or the layer by 1.43 Å, so it doesn't simply lie on the face as that was cut.", "The top moves an atom of the slab or the layer by 1.38 Å, so it doesn't simply lie on the face as that was cut."]}, "run_times": ["a search for a fragment's layers with the learned potential PET-MAD (131 atoms): 1,475 s on 16 vCPUs (Intel Xeon).", "anneals by molecular dynamics, and relaxations with a learned potential, and not DFT (118 atoms): 59 s on one shared H100.", "relaxations with a learned potential, and not DFT (118 atoms): 1 s on one shared H100.", "rev-vdW-DF2 relaxation of a slab in our DFT code, 5 runs (118 atoms): 87 to 230 s each on 16 vCPUs (AMD EPYC, Intel Xeon).", "rev-vdW-DF2 single point on a slab in our DFT code, with a search for lower electronic states, 3 runs (118 atoms): 65 to 1,687 s each on 16 vCPUs (AMD EPYC, Intel Xeon).", "a search for a fragment's poses with the learned potential PET-MAD (161 atoms): 3,507 s on 16 vCPUs (Intel Xeon).", "a search for a step's saddles with the learned potential PET-MAD (161 atoms): 5,489 s on 16 vCPUs (Intel Xeon).", "rev-vdW-DF2 search for a saddle and its ends in our DFT code, with the learned potential PET-MAD choosing the steps (161 atoms): 2,138 s on 16 vCPUs (Intel Xeon).", "r²SCAN+rVV10 single point on a slab in our DFT code, with a search for lower electronic states, 2 runs (118 to 161 atoms): 430 to 1,218 s each on 16 vCPUs (AMD EPYC, Intel Xeon).", "optB88-vdW single point on a slab in our DFT code, with a search for lower electronic states, 2 runs (118 to 161 atoms): 150 to 198 s each on 16 vCPUs (AMD EPYC, Intel Xeon).", "RPBE single point on a slab in our DFT code, with a search for lower electronic states, 2 runs (118 to 161 atoms): 94 to 479 s each on 16 vCPUs (AMD EPYC, Intel Xeon).", "a run of our DFT code that needed more memory (161 atoms): 315 s on 16 vCPUs (AMD EPYC).", "rev-vdW-DF2 single point on a slab in our DFT code, with a search for lower electronic states (161 atoms): 640 s on 32 vCPUs (AMD EPYC).", "rev-vdW-DF2 force constants of an adsorbate by finite differences in our DFT code, 8 runs (161 atoms): 1,542 to 3,111 s each on 16 vCPUs (AMD EPYC, Intel Xeon)."]}